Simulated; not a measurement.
{"formula": "Zn2ZrF8", "space_group": "C2/m", "property": "band gap", "method": {"name": "HSE06, without phonons or spin–orbit coupling, but for the values that name the coupling", "program": "dft"}, "notes": ["HSE06's band edges were sought on its k-mesh, at points where the ground state's bands lie at or near their edges, and where its own levels pointed to a narrower gap. So a place that symmetry doesn't fix is usually taken from those bands, and is only rough.", "Coordinates of k are in the reciprocal axes of the conventional cell."], "structure": {"cell": {"a": 9.373, "b": 6.984, "c": 4.269, "beta": 93.48}, "sites": [["Zn", "4i", 0.3813, 0, 0.7248], ["Zr", "2a", 0, 0, 0], ["F", "4i", 0.1735, 0, 0.7431], ["F", "4i", 0.4041, 0, 0.2419], ["F", "8j", 0.1009, 0.2109, 0.2482]], "relaxed_in": "r²SCAN", "starting_structure": "a calculated one from the Alexandria database"}, "values": {"band_gap_eV": 7.07, "gap_type": "indirect", "valence_top_at": "near k = (0.61, 0, 0.43)", "conduction_bottom_at": "Γ", "least_direct_gap_eV": 7.4, "least_direct_gap_at": "Γ", "band_gap_with_spin_orbit_eV": 7.06}, "ground_state": {"method": "r²SCAN", "program": "dft", "energy_above_hull_meV_per_atom": 71, "band_gap_eV": 5.36, "magnetic_order": "none"}, "notes_on_the_results": {"notes": ["The gap with spin–orbit coupling is HSE06's, less the 0.01 eV that the coupling takes from the gap in r²SCAN on this structure."], "on_the_method": {"known_error": "In our tests on 19 halides to which it gave over 6 eV, HSE06 was 2 eV narrower than the measured gap on average."}}, "run_times": {"this_property": ["HSE06 single point with band energies (11 atoms, 45 k-points, bands at 9 k-points): 11 s on 16 vCPUs (AMD EPYC).", "r²SCAN+SOC single point with band energies (11 atoms, 72 k-points, with a search for the band edges over many further k-points): 9 s on 16 vCPUs (AMD EPYC).", "Together these used 5.3 vCPU-minutes.", "Of these, the runs added for a study of the band edges with spin–orbit coupling (methods run: r²SCAN+SOC) used 2.4 vCPU-minutes.", "A calculation may also rest on runs that weren't added for it."]}}